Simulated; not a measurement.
{"formula": "Cs3SrZn2F9", "space_group": "P-3m1", "property": "relaxed structure and formation energy", "method": {"name": "r²SCAN", "program": "dft", "known_error": "On oxides and halides in our tests, it missed measured formation enthalpies by 0.07 eV per atom and volumes by 1% on average. Its competing phases and elements may have used any of our builds. Put on one zero, their energies agreed within 0.13 meV per atom in nine of ten, but about one magnetic run in fifty ended in another state."}, "notes": ["A learned potential took the relaxation's first steps, and DFT finished it. No distortion of lower symmetry was looked for, except any that an order of spins or orbitals brings, so the crystal may be unstable against one.", "The hull is built from a list of measured and predicted phases of these elements, in the same method. Most of those were relaxed by a learned potential and then loosely by DFT, which in a few left the potential's cell as it was.", "A label such as Cs1 counts that element's sites, in the structure's order.", "The formation energy is relative to bcc Cs, fcc Sr (ferromagnetic in r²SCAN, unlike the real metal; the moments lower that metal by about 8 meV per Sr atom), hcp Zn and F₂ molecules.", "Our list of phases has no other structure of this formula, so none was compared.", "The gap of a halide in r²SCAN is typically 25 to 35% too narrow, by our tests."], "values": {"formation_energy_eV_per_atom": -3.08, "energy_above_hull_meV_per_atom": 29, "cohesive_energy_eV_per_atom": 4.06, "band_gap_eV": 5.68, "gap_is_direct": true, "least_direct_gap_eV": 5.68, "density_g_per_cm3": 5.2, "volume_Å3_per_atom": 16.77, "magnetic_order": "none", "dimensions_of_bonding": 3, "is_polar": false, "nearest_neighbours_Å": {"Zn–F": 2.04, "Sr–F": 2.4, "Cs–F": 3.05}, "neighbours": {"Cs1": "12 F (6 at 3.06 and 6 at 3.09 Å) [CsF₁₂ cuboctahedron]", "Cs2": "12 F (3 at 3.05, 6 at 3.09 and 3 at 3.21 Å) [CsF₁₂ cuboctahedron]", "Sr": "6 F at 2.40 Å [SrF₆ octahedron]", "Zn": "6 F (3 at 2.04 and 3 at 2.13 Å) [ZnF₆ octahedron]", "F1": "2 Zn at 2.13 Å (180° apart) and 4 Cs (2 at 3.05 and 2 at 3.09 Å)", "F2": "1 Zn at 2.04 Å, 1 Sr at 2.40 Å and 4 Cs (1 at 3.06, 2 at 3.09 and 1 at 3.21 Å)"}, "shortest_distances_of_other_pairs_Å": {"Cs–Zn": 3.65, "Cs–Sr": 3.81}, "lowest_mixture_of_other_formulas": [{"formula": "Cs4Zn3F10", "space_group": "Cmce", "share_of_atoms": 0.453, "formation_energy_eV_per_atom": -2.819, "structure_is_from": "the Materials Project"}, {"formula": "Cs7Zn4F15", "space_group": "P2_1/c", "share_of_atoms": 0.347, "formation_energy_eV_per_atom": -2.836, "structure_is_by_analogy": true}, {"formula": "SrF2", "space_group": "Fm-3m", "share_of_atoms": 0.2, "formation_energy_eV_per_atom": -4.24, "structure_is_from": "the Materials Project"}], "energy_above_that_mixture_meV_per_atom": 29}, "structure": {"cell": {"a": 6.179, "c": 7.611}, "sites": [["Cs", "1a", 0, 0, 0], ["Cs", "2d", "1/3", "2/3", 0.3257], ["Sr", "1b", 0, 0, 0.5], ["Zn", "2d", "1/3", "2/3", 0.8467], ["F", "3e", 0.5, 0, 0], ["F", "6i", 0.1802, 0.8198, 0.6878]], "relaxed_in": "r²SCAN", "before_relaxation": {"source": "a calculated one from the Alexandria database", "space_group": "P-3m1", "cell": {"a": 6.282, "c": 7.741}, "sites": [["Cs", "1a", 0, 0, 0], ["Cs", "2d", "1/3", "2/3", 0.3227], ["Sr", "1b", 0, 0, 0.5], ["Zn", "2d", "1/3", "2/3", 0.844], ["F", "3e", 0.5, 0, 0], ["F", "6i", 0.1791, 0.8209, 0.6862]]}}, "notes_on_the_results": {"notes": ["Through its 6 F, Sr shares corners with 6 Zn. Through its 6 F, Zn shares corners with 3 Sr and 3 Zn (Zn–F–Zn 180°). That count leaves out Cs.", "No moments survive from a start with parallel spins.", "The band gap is direct, at Γ. The valence bands are as high at K, to within 0.01 eV."]}, "run_times": {"relaxation_and_ground_state": ["The learned potential PET-MAD, first guess at the structure, which DFT may not use (15 atoms): 10 s on 4 vCPUs (AMD EPYC).", "r²SCAN single point, 2 runs (15 atoms): 13 s (36 k-points, spin-polarised) and 20 s (144 k-points) on 4 vCPUs (Intel Xeon).", "r²SCAN relaxation (15 atoms, 36 k-points, 5 steps): 11 s on 4 vCPUs (Intel Xeon).", "r²SCAN single point with band energies, 2 runs (15 atoms, 36 k-points): 11 s (bands at 13 k-points) and 18 s (bands at 39 k-points) on 4 vCPUs (Intel Xeon).", "Together these used 5.5 vCPU-minutes."]}}